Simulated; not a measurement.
{"formula": "Mg3V4(PO4)6", "space_group": "P-1", "property": "refractive index and optical absorption", "method": {"name": "r²SCAN+U by independent particles, moved to HSE06's gap, without excitons, local fields, phonons or spin–orbit coupling", "program": "dft", "known_error": "We have no test on magnets, and in our tests on 54 other crystals with direct gaps over 1.2 eV, it missed the refractive index measured below the gap by 3% on average."}, "notes": ["In a magnet one shift for all transitions is crude, and those within an ion's own shell, which colour many such crystals, are missing.", "The onsets share the error of HSE06's gap. In our tests on seven magnetic oxides of Ti or V, HSE06's gap was 0.9 to 2.2 eV wider than the measured one.", "The remaining notes are on the crystal's structure and ground state.", "In our tests on oxides, the gap in r²SCAN with a U missed measured ones by 0.5 eV on average, and was about as often too wide as too narrow.", "r²SCAN+U can choose the wrong magnetic order, or give one to a crystal that really has none."], "values": {"refractive_index_at_long_wavelengths": 1.74, "electronic_permittivity": 3.04, "refractive_index_at_589_nm": 1.77, "refractive_index_at_589_nm_by_polarisation": {"at 43° from a": 1.74, "at 26° from c": 1.78, "at 21° from b": 1.79}, "birefringence_at_long_wavelengths": 0.04, "birefringence_at_589_nm": 0.046, "abbe_number": 37, "onset_of_direct_absorption_at_1_per_μm_eV": 3.28, "onset_above_band_gap_eV": 0.0, "onset_of_direct_absorption_at_10_per_μm_eV": 4.91, "direct_absorption_at_589_nm_per_μm": 0, "efficiency_of_an_ideal_solar_cell_0.5_μm_thick_by_direct_absorption_percent": 1.5}, "structure": {"cell": {"a": 6.347, "b": 7.905, "c": 9.33, "alpha": 105.43, "beta": 108.62, "gamma": 101.25}, "sites": [["Mg", "1a", 0, 0, 0], ["Mg", "2i", 0.2797, 0.8109, 0.2894], ["V", "2i", 0.0467, 0.7152, 0.5223], ["V", "2i", 0.3894, 0.4632, 0.1156], ["P", "2i", 0.0869, 0.5903, 0.8335], ["P", "2i", 0.2274, 0.1442, 0.7694], ["P", "2i", 0.3932, 0.2303, 0.3666], ["O", "2i", 0.0144, 0.1811, 0.66], ["O", "2i", 0.0623, 0.541, 0.654], ["O", "2i", 0.1036, 0.7849, 0.9139], ["O", "2i", 0.1238, 0.5427, 0.1636], ["O", "2i", 0.2131, 0.9441, 0.7078], ["O", "2i", 0.2286, 0.1998, 0.9427], ["O", "2i", 0.2438, 0.2797, 0.4609], ["O", "2i", 0.2683, 0.0377, 0.235], ["O", "2i", 0.3079, 0.5401, 0.9191], ["O", "2i", 0.3743, 0.7685, 0.5072], ["O", "2i", 0.4509, 0.3671, 0.2858], ["O", "2i", 0.4571, 0.2622, 0.771]], "relaxed_in": "r²SCAN+U (U = 1 eV on V)", "starting_structure": "a calculated one from the Materials Project"}, "ground_state": {"method": "r²SCAN+U", "program": "dft", "energy_above_hull_meV_per_atom": 0, "magnetic_order": "antiferromagnetic"}, "notes_on_the_results": {"notes": ["Every transition is moved up by 1.59 eV, which makes the least direct gap 3.28 eV, as in HSE06. That is also its band gap.", "The transition across r²SCAN+U's least direct gap is forbidden or nearly so: its Kane energy 2|p|²/m is under 0.01 eV. No transition at that point up to 3.0 eV higher has a mean Kane energy of 1 eV.", "Some polarisation reaches 1 per μm at 3.28 eV, and each has done so by 3.61 eV. But they don't all reach it at once until 4.81 eV.", "Up to 10 eV, the mean ε₂, smoothed, has peaks of 0.96 at 5.3 eV, 1.2 at 6.7 eV and 1.8 at 8.1 eV."]}, "run_times": {"this_property": ["HSE06 single point with band energies (74 atoms, 6 k-points, bands at 7 k-points, spin-polarised): 2.9 min on 32 vCPUs (AMD EPYC).", "r²SCAN+U single point with independent-particle optics (74 atoms, 48 k-points, 229 empty bands, spin-polarised): 2.2 h on 32 vCPUs (AMD EPYC).", "r²SCAN+U single point with independent-particle optics (74 atoms, 48 k-points, 1 k-point for the optics, 138 empty bands, spin-polarised): 5.8 min on 16 vCPUs (AMD EPYC).", "Together these used 74 vCPU-hours."]}}